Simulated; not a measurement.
{"material": "amorphous As₃₅Si₁₄Te₅₁", "family": "selector and phase-change alloys", "design": {"base": "Te", "second": "As", "second_percent": 35, "third": "Si", "third_percent": 14, "fourth": null, "fourth_percent": 0}, "nominal_atomic_percent": {"As": 35.0, "Si": 14.0, "Te": 51.0}, "method": "One cell of this glass, which learned potentials quenched from the melt and DFT then relaxed. One cell's values scatter about the glass's. The melts were cooled under a load, which was chosen to bring six trial glasses near their measured densities. So fast a quench leaves more disorder than a real glass has, and the composition may really crystallise or unmix. VASP then calculated the cells in r²SCAN+rVV10 at one k-point, without spin. A cell counts as relaxed if no force is over 0.15 eV/Å. A learned potential proposes how the ions follow a strain or a field, and directions in which it slides are pinned. That can leave one cell's modulus a fifth too high. The moduli are Voigt's averages, an upper bound. Neighbours are counted within 0.4 Å of the sum of their covalent radii but not across four-membered rings, and their means are over the atoms. The mean bond length averages each kind of bond's median. The formation energy is from the elements' crystals and molecules, whose runs had their own cutoff and k-meshes, with no correction. The electrons' responses are plain r²SCAN's. The spectrum is of independent electrons on a finer mesh, with the empty bands raised by HSE06's shift. Tauc's line is fitted where α is 100,000 to 400,000 per cm. The index is at 1550 nm, from that spectrum alone. The index leaves out the defects' absorption, below the Tauc gap or under 0.25 eV in r²SCAN. A nearly gapless cell's index can be a fifth from the others'.", "check_against_measurements": {"summary": "Against measurements on chalcogenide films and glasses, this method's mean error, and its root-mean-square error in a change, were: density 3% low and 4% (32 cases, and 1 with no value); Young's modulus 14% low and 20% (32 cases); index 7% high and 11% (18 cases); dielectric constant κ 4% high and 24% (8 cases, and 2 with no value); Tauc gap 22% low and 29% (27 cases). Over amorphous materials of all sorts, they were 1% high and 2% for 50 bond lengths, and 1% high and 13% for 53 coordination numbers. Between like materials the Tauc gap did no better than predicting no change. There were too few cases to judge dielectric constant κ. No formation energy or thermal conductivity was compared.", "properties": {"density": {"bar": "met", "least_change_taken_as_resolved": "10%"}, "Young's modulus": {"bar": "missed, with an error in a change of 20%, against a bar of 13% and 44% for predicting no change", "least_change_taken_as_resolved": "22%"}, "refractive index": {"bar": "missed, with an error in a change of 11%, against a bar of 3.5% and 22% for predicting no change", "least_change_taken_as_resolved": "13%"}, "mean bond length": {"bar": "missed, with an error in a change of 2.7% among films, against a bar of 2% and 22% for predicting no change", "least_change_taken_as_resolved": "4%"}, "mean coordination number": {"bar": "missed, with an error in a change of 13% (15% among films), against a bar of 10% and 69% for predicting no change", "least_change_taken_as_resolved": "17%"}}, "failed": {"Tauc gap, between like materials": "an error in a change of 29%, against a bar of 9% and 24% for predicting no change"}}, "atoms_in_the_cell": {"As": 36, "Si": 14, "Te": 52}, "density_g_per_cm3": 4.729, "youngs_modulus_gpa": 17.106, "mean_coordination": 2.627, "mean_bond_length_angstrom": 2.561, "formation_energy_ev_per_atom": 0.061, "refractive_index": 3.359, "tauc_gap_ev": 1.012, "bulk_modulus_gpa": 13.384, "shear_modulus_gpa": 6.646, "electronic_dielectric_constant": 10.235, "hse06_gap_between_levels_at_gamma_ev": 1.25, "failures": [], "structure_from_the_learned_potential": {"cubic_cell_side_angstrom": 14.922, "positions_angstrom": {"As": [[2.083, 8.54, 14.387], [5.332, 2.214, 8.479], [7.361, 6.917, 13.995], [14.395, 1.353, 9.855], [5.321, 6.05, 8.405], [3.926, 4.119, 7.846], [6.606, 9.249, 13.421], [11.738, 2.493, 4.078], [1.789, 13.97, 1.982], [1.056, 11.342, 11.143], [9.851, 1.06, 3.372], [10.955, 6.893, 2.713], [2.526, 7.779, 6.442], [5.176, 12.331, 7.563], [13.008, 10.409, 8.892], [2.735, 3.915, 10.023], [1.341, 1.262, 0.898], [7.278, 14.225, 9.948], [7.652, 6.474, 11.512], [10.856, 10.801, 7.712], [6.897, 14.649, 5.641], [0.722, 5.04, 9.135], [4.068, 14.517, 2.762], [4.819, 0.251, 0.501], [13.095, 5.625, 2.674], [13.367, 4.11, 12.325], [8.336, 11.611, 5.301], [3.758, 9.226, 4.858], [12.742, 6.463, 11.654], [1.413, 1.762, 8.381], [10.765, 13.65, 3.487], [3.89, 9.115, 1.087], [14.318, 13.35, 6.82], [7.363, 13.218, 3.667], [10.865, 13.684, 5.993], [2.913, 11.445, 7.964]], "Si": [[4.35, 6.834, 1.649], [2.444, 8.635, 2.939], [7.019, 2.952, 6.997], [11.675, 3.813, 2.053], [14.155, 10.085, 12.125], [9.001, 0.405, 13.099], [11.47, 7.763, 6.429], [0.647, 1.321, 11.93], [1.272, 13.2, 12.654], [13.896, 3.669, 10.047], [9.171, 0.398, 5.575], [0.92, 10.401, 0.385], [13.264, 1.323, 2.682], [5.785, 5.367, 10.611]], "Te": [[8.28, 12.362, 0.548], [12.569, 2.164, 0.383], [2.82, 0.03, 11.685], [3.5, 6.14, 11.291], [6.541, 10.272, 6.694], [0.63, 2.16, 3.266], [10.305, 3.915, 12.228], [3.062, 9.926, 12.35], [10.339, 5.981, 5.06], [0.362, 10.034, 2.779], [3.642, 2.52, 0.98], [7.379, 5.443, 6.94], [1.036, 3.583, 12.976], [8.994, 9.938, 14.305], [6.235, 2.903, 10.856], [13.3, 13.734, 2.816], [11.806, 7.211, 13.953], [9.685, 13.251, 10.031], [11.952, 10.06, 5.381], [9.278, 1.986, 7.493], [1.711, 14.598, 6.878], [7.215, 0.843, 1.373], [13.58, 10.909, 14.43], [11.836, 10.353, 11.237], [9.297, 9.698, 3.772], [12.778, 0.519, 6.502], [10.408, 13.805, 14.541], [9.771, 4.918, 9.729], [9.899, 8.378, 8.286], [5.875, 6.898, 3.629], [5.123, 12.112, 2.844], [6.775, 14.292, 12.527], [12.078, 4.051, 8.331], [14.15, 14.523, 13.218], [6.159, 2.134, 4.779], [13.674, 6.925, 7.267], [13.627, 12.938, 9.344], [0.117, 7.767, 11.629], [3.472, 8.955, 8.565], [2.33, 11.449, 5.417], [7.425, 8.606, 1.915], [5.199, 5.513, 14.612], [2.098, 6.109, 2.645], [0.381, 3.678, 6.895], [0.26, 9.094, 6.235], [8.264, 2.548, 14.276], [14.093, 6.533, 0.443], [10.356, 0.995, 11.081], [9.514, 4.964, 1.532], [2.554, 12.408, 14.815], [5.676, 12.153, 10.121], [7.003, 8.946, 10.824]]}}, "structure_relaxed_by_dft": {"cubic_cell_side_angstrom": 15.059, "positions_angstrom": {"As": [[2.123, 8.586, 14.669], [5.393, 2.423, 8.073], [7.389, 7.256, 14.706], [14.578, 1.344, 9.77], [5.487, 6.241, 8.514], [4.044, 4.443, 7.691], [6.826, 9.48, 13.734], [11.926, 2.61, 4.14], [1.828, 14.094, 1.823], [1.214, 11.242, 11.235], [10.04, 1.209, 3.334], [11.095, 7.12, 2.812], [2.127, 7.966, 6.657], [5.041, 12.608, 7.86], [12.656, 10.748, 8.765], [2.813, 3.965, 9.825], [1.328, 1.226, 0.735], [7.565, 13.707, 10.301], [7.644, 6.195, 11.885], [10.238, 11.3, 8.336], [6.902, 0.064, 5.475], [0.78, 5.031, 8.878], [4.088, 14.704, 2.634], [4.866, 0.068, 0.346], [13.253, 5.852, 2.726], [13.688, 4.052, 12.194], [8.203, 12.167, 5.747], [3.496, 9.266, 5.034], [13.075, 6.44, 11.609], [1.566, 1.553, 8.384], [10.888, 13.915, 3.519], [3.846, 9.333, 1.281], [14.114, 13.499, 6.983], [7.483, 13.482, 3.687], [10.801, 13.942, 6.056], [2.761, 11.638, 8.028]], "Si": [[4.277, 7.024, 1.754], [2.293, 8.844, 3.027], [7.169, 3.265, 6.766], [11.878, 3.98, 2.15], [14.475, 9.907, 12.111], [9.158, 0.394, 13.346], [11.423, 8.016, 6.656], [0.688, 1.21, 11.854], [1.341, 13.188, 12.674], [14.117, 3.695, 9.886], [9.234, 0.628, 5.548], [0.858, 10.472, 0.343], [13.46, 1.453, 2.727], [5.941, 5.232, 10.592]], "Te": [[9.529, 12.038, 0.977], [12.791, 2.369, 0.442], [2.818, 14.902, 11.535], [3.638, 5.932, 11.37], [6.303, 10.617, 6.709], [0.812, 2.149, 3.146], [10.495, 3.719, 12.263], [3.117, 9.843, 12.537], [10.485, 6.166, 5.178], [0.248, 10.298, 2.763], [3.681, 2.396, 0.392], [7.473, 5.775, 6.892], [1.132, 3.447, 12.935], [9.396, 9.888, 14.302], [6.292, 2.735, 10.519], [13.439, 14.005, 3.022], [11.832, 6.774, 13.914], [9.596, 12.099, 10.761], [11.97, 10.041, 5.196], [9.346, 2.204, 7.485], [1.398, 14.588, 6.713], [7.249, 0.729, 1.234], [13.686, 10.804, 14.334], [12.165, 9.748, 11.129], [9.302, 10.238, 4.354], [12.68, 0.601, 6.739], [10.819, 14.032, 14.645], [9.743, 5.458, 10.242], [9.595, 8.677, 8.314], [5.964, 6.79, 3.591], [5.277, 12.354, 2.842], [7.111, 14.045, 12.854], [12.132, 4.262, 8.482], [14.358, 14.543, 13.19], [6.568, 2.499, 4.421], [13.561, 7.153, 7.722], [13.672, 13.043, 9.574], [0.362, 7.56, 11.962], [3.556, 9.158, 8.527], [2.384, 11.606, 5.426], [7.579, 8.463, 2.064], [5.126, 5.9, 14.73], [2.0, 6.307, 2.664], [0.664, 3.436, 6.793], [15.041, 9.477, 6.806], [8.296, 2.549, 14.383], [14.167, 6.538, 0.38], [10.543, 1.071, 11.324], [9.694, 5.15, 1.698], [2.595, 12.429, 14.866], [5.479, 12.09, 10.386], [6.994, 8.648, 11.22]]}}, "run_times": ["melt and quench on a learned NEP in LAMMPS, and an anneal on PET-MAD-S 1.6, 6 runs (98 to 102 atoms): 984 to 1,460 s each on 4 vCPUs (AMD EPYC).", "r²SCAN+rVV10 relaxation in VASP, 6 runs (98 to 102 atoms): 393 to 2,554 s each on 16 vCPUs (AMD EPYC, Intel Xeon).", "r²SCAN response to a field in VASP, with no result, 3 runs: 88 to 6,039 s each on 16 vCPUs (AMD EPYC, Intel Xeon).", "r²SCAN+rVV10 elastic constants in VASP, 6 runs (98 to 102 atoms): 950 to 1,432 s each on 16 vCPUs (AMD EPYC, Intel Xeon).", "HSE06 levels in VASP, 4 runs (98 to 102 atoms): 189 to 224 s each on 16 vCPUs (AMD EPYC, Intel Xeon).", "r²SCAN optical spectrum in VASP, 4 runs (98 to 102 atoms): 444 to 583 s each on 16 vCPUs (AMD EPYC, Intel Xeon).", "r²SCAN response to a field in VASP (102 atoms): 1,365 s on 16 vCPUs (Intel Xeon).", "r²SCAN+rVV10 force constants in VASP (102 atoms): 1,026 s on 16 vCPUs (Intel Xeon)."]}